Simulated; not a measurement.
{"formula": "TlAcSe2", "space_group": "R-3m", "property": "Bader charges", "method": {"name": "r²SCAN+rVV10, with Bader's analysis of the density", "program": "our DFT code", "known_error": "In our tests on over 100 crystals, our DFT code's and VASP's mean charges of an element differed by 0.01 e in the median, and by about 0.3 e at most, in perchlorates, where our DFT code's match a calculation with all the electrons."}, "notes": ["A Bader charge is not an oxidation state: in a salt it's usually smaller, and in an alloy it also counts how the atoms share the space.", "Our own script averages the atoms' charges, and gives any maximum of the density on a bond between two like atoms of a non-metal or metalloid to those atoms.", "The values leave out spin–orbit coupling.", "The remaining notes are on the crystal's structure and ground state.", "The gap in r²SCAN+rVV10 is typically 20 to 30% too narrow, by our tests."], "structure": {"cell": {"a": 4.541, "c": 22.724}, "sites": [["Tl", "3a", 0, 0, 0], ["Ac", "3b", 0, 0, 0.5], ["Se", "6c", 0, 0, 0.2406]], "relaxed_in": "r²SCAN+rVV10", "starting_structure": "a calculated one from the Alexandria database"}, "values": {"mean_charges_e": {"Tl": 0.55, "Ac": 1.99, "Se": -1.27}, "mean_basin_volumes_Å3": {"Tl": 33.0, "Ac": 26.1, "Se": 38.1}}, "ground_state": {"method": "r²SCAN+rVV10", "program": "our DFT code", "energy_above_hull_meV_per_atom": 30, "magnetic_order": "none"}, "run_times": {"this_property": ["Our DFT code, r²SCAN+rVV10 single point with Bader charges (4 atoms, 256 k-points): 17 s on 4 vCPUs (Intel Xeon)."]}}